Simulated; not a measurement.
{"formula": "Sr4O(SeO3)Se2", "space_group": "Pm", "property": "point defect", "of": {"defect": "Sr vacancy", "site": ["Sr", "2c", 0.7482, 0.2758, 0.4988]}, "method": {"name": "HSE06 supercell at one k-point, with the atoms held where r²SCAN left them after a search in PBEsol, and corrected for its size", "program": "VASP 6.6.1, with our DFT code for the band gap and the permittivities, and pydefect 0.10.1 for the correction"}, "notes": ["The remaining notes are on the crystal's structure and ground state.", "The gap in r²SCAN is typically 20 to 30% too narrow, by our tests."], "caution": "Some of these results are doubtful; see the notes after them.", "structure": {"cell": {"a": 4.202, "b": 9.215, "c": 6.625, "beta": 108.35}, "sites": [["Sr", "1a", 0, 0, 0], ["Sr", "1b", 0.0506, 0.5, 0.0975], ["Sr", "2c", 0.7482, 0.2758, 0.4988], ["O", "1a", 0.8819, 0, 0.5886], ["O", "1b", 0.6701, 0.5, 0.332], ["O", "2c", 0.1809, 0.1422, 0.3557], ["Se", "1a", 0.2561, 0, 0.5379], ["Se", "2c", 0.4516, 0.2586, 0.8931]], "relaxed_in": "r²SCAN", "starting_structure": "a calculated one from the Alexandria database"}, "values": {"stable_charges": null, "transition_levels": null}, "ground_state": {"method": "r²SCAN", "program": "our DFT code", "energy_above_hull_meV_per_atom": 116, "magnetic_order": "none"}, "notes_on_the_results": {"notes": ["Charges from +2 to −2 were calculated, in a supercell of 55 atoms whose images lie 11.3 Å apart. There, at one mean-value k-point, away from Γ, VASP relaxed 18 defect structures with PBEsol, and then, with r²SCAN, the best at each charge that the defect held. A relaxation stops, often at its first step in the second functional, once it is predicted to gain under 4 meV more in the first or 8 meV in the second, and that gain is counted. One that runs out of steps may have up to 50 meV left. The size correction (after Kumagai and Oba) uses a static permittivity of 11.5 to 14.8 by axis. Of three sites it is on the one that is lowest at a charge of 0, by 0.64 and 1.52 eV in PBEsol. Its other charges were started only there, and on another site its levels may differ.", "VASP then ran HSE06 on four of the defect's structures and on the perfect cell, with the atoms held. Those are the states that were stable in r²SCAN or might become so, and the hybrid hasn't tested any other charge. The valence-band top is the perfect cell's highest level, moved by r²SCAN's step from its k-point to the true top, and the gap of 3.4 eV is HSE06's by our DFT code.", "Its levels in HSE06 aren't settled, since not every run finished soundly.", "Counting from the valence-band top, the study from r²SCAN's energies, in the same gap, has (0/−2) at 1.34 eV.", "These further numbers aren't settled. By HSE06's own states, at 0, −1 and −2, (0/−2) lies 1.49 eV above the valence-band top."], "on_the_method": {"known_error": "This sort of defect wasn't checked systematically, but donors' levels deeper than 0.1 eV were 0.3 eV from measured ones on average, and anion vacancies' 0.5 eV."}}, "run_times": {"this_property": ["Our DFT code, r²SCAN single point (11 atoms, 40 k-points): 14 s on 4 vCPUs (AMD EPYC).", "Our DFT code, HSE06 single point with band energies (11 atoms, 40 k-points, bands at 4 k-points): 97 s on 16 vCPUs (AMD EPYC).", "Our DFT code, r²SCAN single point with band energies (11 atoms, 90 k-points, bands at 4 k-points): 19 s on 4 vCPUs (AMD EPYC).", "Our DFT code, r²SCAN DFPT Γ-point phonons, permittivity and Born charges with their ground state (11 atoms, 60 k-points, further k-points of its own for the field's response): 40 s on 16 vCPUs (AMD EPYC).", "pydefect, finite-size charge corrections, 18 runs: 1 to 2 s each on 4 vCPUs, summing to 34 s.", "Its runs, timed or not, include those on the perfect crystal, and the semilocal search for the defect's structures."]}}